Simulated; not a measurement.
{"fragment": "CH2", "formula": "CH2", "covered_by": "(Cp)*, 3 in the cell, or 1.9 a nm²", "abbreviations": {"Cp": "cyclopentadienyl, C5H5"}, "face": "Ir(111)", "about": "Part of a network of reactions for the thermal atomic layer deposition of Ir on itself. The slab was cut from the crystal at rev-vdW-DF2's lattice (a = 3.859 Å), and is 11.1 Å thick, with its lowest 67% of atoms held. In rev-vdW-DF2's tests of this slab with Cl, CO and an adatom, a finer k-mesh than the energies' moved an energy of adsorption by up to 0.02 eV (1.0%), a wider cell (where the site was the same) by 0.05 eV (2.3%), and more held layers by 0.06 eV (2.9%), where the percentages are of those energies' mean size.", "method": "Plane-wave PAW DFT in our DFT code. rev-vdW-DF2 made the structures and vibrations, from starts that learned potentials proposed, and r²SCAN+rVV10, optB88-vdW and RPBE are single points on those structures. optB88-vdW is close kin to rev-vdW-DF2, so their agreement shows little. RPBE has no dispersion, so it binds large fragments too weakly, to the slab and to each other. A star marks what is adsorbed. Energies are electronic, with no zero-point energy unless they say so. PET-MAD ran with D3 dispersion. The slab is Ir150, with its lowest 100 atoms held, in a cell of 1.61 nm² by 27.5 Å, with a dipole correction. Its k-mesh is 2×2 shifted for structures and 3×3 shifted for energies, which are extrapolated from a Gaussian smearing of 0.2 eV. Each energy had a search for lower electronic states. rev-vdW-DF2's also tested for a magnet, and the other methods have spin only where it found one. In a bond or a structure the slab's atoms are marked (s) and the layer's (l), and z is from the slab's highest atom under the layer alone. Atoms count as bonded within 1.22 times the sum of their covalent radii plus 0.1 Å, and hollows of different stacking aren't told apart. Wavenumbers are with the slab held still, so by the reduced mass the stretch of a bond to one of its atoms is too low, by up to about half where that atom is much the lighter. The layer is held still too, so the stretch of a heavy atom's bond to one of its light atoms can be several times too low. The layer's copies are spectators, and whatever the equation names is added to them. Every structure has that same count, which stay whole on the slab but are arranged anew, and its energy is taken against the layer alone, as its own search arranged it, which needn't be the lowest way. What is added can squeeze the spectators into the rest of a small cell, which can cost more than on a wide face at this coverage. Only a metal atom that is added, bare or in a complex, may bond to spectators, and not if one of its ligands is their like. Any other bond to one counts as another species, and so as another step. Whether such a layer would form, or last at a process's temperature, isn't tested here.", "the_layer_alone_in_rev-vdW-DF2": {"copies_by_their_bonds": {"C to 1 Ir (×5)": 3}}, "known_errors": ["Against 9 binding energies of H, O and small molecules on Ru, Rh and Ir, derived from measurements, the mean absolute error was 0.33 eV (29% of the mean size) in rev-vdW-DF2, 0.49 (43%) in r²SCAN+rVV10, 0.33 (29%) in optB88-vdW and 0.29 (25%) in RPBE. In rev-vdW-DF2, all of them were too strong. RPBE's error is mostly that of NH₃ and two alkanes, which it binds too weakly or not at all. In rev-vdW-DF2, 7 differences between them of over 0.2 eV (0.61 on average) were 25% off, and 100% had the right sign. So rev-vdW-DF2 missed our pass mark (0.2 eV and 25%, with differences under 50% off and 85% right in sign). Trends between faces are barely tested. No measured case had a halogen, a precursor or a large ligand, or was on Mo or a compound.", "That check is of clean faces. Among spectators only two values were checked, water's binding among O on Ru and CO's barrier to burning among O on Rh (with 0.44 of a layer, against the measured 0.5), and the mean absolute error was 0.18 eV (20% of the mean size) in rev-vdW-DF2, 0.33 (37%) in r²SCAN+rVV10, 0.18 (21%) in optB88-vdW and 0.27 (30%) in RPBE. These are too few for a pass.", "A lower arrangement may exist. A fragment that is no step's reactant has seldom had such a start.", "Of 161 random states and tops on covered faces, a search twice as long from another seed found one lower by over 0.1 eV for 29 (18%), by 1.12 eV at most, and only a higher one for 25. It found one for 1 of the 2 that had none.", "In 14 random cases with no spin in the narrower cells, VASP's r²SCAN+rVV10 gave the saddles' heights over their two ends within 0.008 eV of this program's on average (1.0% of their mean size), and 0.04 eV at worst."], "search": "The learned potential PET-MAD relaxed 73 starts, and then 32 changes to the lowest. Some were set aside, as a spectator broke up (12 starts); it bonded to a spectator (4 starts); it broke up (1 start). Another learned potential relaxed the lowest again. DFT relaxed 4 of the proposed structures.", "reaction": "CH4(g) → CH2* + H2(g)", "its_energy_eV": {"covered": {"rev-vdW-DF2": 0.73, "r²SCAN+rVV10": 0.73, "optB88-vdW": 0.75, "RPBE": 1.29, "range": "0.56 eV, 64% of their mean size (0.02 eV without RPBE)", "signs": "agree"}, "clean": {"rev-vdW-DF2": 0.65, "r²SCAN+rVV10": 0.64, "optB88-vdW": 0.69, "RPBE": 1.12}}, "rise_from_the_clean_face_eV": {"rev-vdW-DF2": 0.08, "r²SCAN+rVV10": 0.09, "optB88-vdW": 0.06, "RPBE": 0.17, "range": "0.11 eV, of values near zero (0.03 eV without RPBE)", "signs": "agree"}, "in_rev-vdW-DF2": {"bonded": "C to 2 Ir", "bonded_on_the_clean_face": "C to 2 Ir", "bonds_to_the_slab_Å": {"C1–Ir(s)": [2.08, 2.08]}, "own_bonds_Å": {"C1–H2": 1.1, "C1–H3": 1.1}, "bader_charge_e": -0.26, "bader_charges_e": {"C1": -0.29, "H2": 0.02, "H3": 0.02}, "work_function_eV": {"the_layer_alone": 4.04, "with_it": 4.02}, "wavenumbers_cm-1": "137 364 573 640 700 840 1340 2891 2960", "to_the_nearest_spectators_Å": ["H2–H(l) 2.93", "H3–H(l) 3.74", "C1–H(l) 4.76"], "structure_Å": "C1 0.00 0.00 1.50; H2 0.00 0.90 2.13; H3 -0.01 -0.91 2.12; Ir(s) -1.36 0.03 -0.07; Ir(s) 1.36 0.02 -0.07; H(l) 1.39 3.46 2.48; H(l) -0.05 -4.64 2.42; H(l) 4.36 -1.63 2.48"}, "notes": ["Some of the clean face's values are from a cell of another width."], "doubts": ["Some of these results are doubtful; see the notes after them."], "notes_on_the_results": {"doubts": ["In rev-vdW-DF2 1 of 4 starts of CH2* didn't stay as they were. The lowest of those became CH* + H*, 0.52 eV below the given state, which may be short-lived.", "In rev-vdW-DF2 1 of 2 starts of CH2* on the clean face didn't stay as they were. The lowest of those became CH* + H*, 0.62 eV below the given state, which may be short-lived."]}, "run_times": ["a search for a fragment's layers with the learned potential PET-MAD (230 atoms): 4,885 s on 16 vCPUs (AMD EPYC).", "anneals by molecular dynamics, and relaxations with a learned potential, and not DFT (180 atoms): 146 s on one shared H100.", "relaxations with a learned potential, and not DFT, 2 runs (180 to 183 atoms): 1 s each on one shared H100.", "rev-vdW-DF2 relaxation of a slab in our DFT code, 9 runs (180 to 183 atoms): 173 to 547 s each on 16 vCPUs (AMD EPYC, Intel Xeon).", "a run of our DFT code that needed more memory, 3 runs (180 to 183 atoms): 297 to 474 s each on 16 vCPUs (AMD EPYC, Intel Xeon).", "rev-vdW-DF2 single point on a slab in our DFT code, with a search for lower electronic states, 3 runs (180 to 183 atoms): 884 to 1,409 s each on 32 vCPUs (AMD EPYC, Intel Xeon).", "a search for a fragment's poses with the learned potential PET-MAD (153 atoms): 314 s on 16 vCPUs (Intel Xeon).", "a search for a fragment's poses among spectators with the learned potential PET-MAD (183 atoms): 653 s on 16 vCPUs (Intel Xeon).", "r²SCAN+rVV10 single point on a slab in our DFT code, with a search for lower electronic states, 2 runs (180 to 183 atoms): 867 to 1,218 s each on 16 vCPUs (Intel Xeon).", "optB88-vdW single point on a slab in our DFT code, with a search for lower electronic states, 2 runs (180 to 183 atoms): 444 to 491 s each on 16 vCPUs (Intel Xeon).", "RPBE single point on a slab in our DFT code, with a search for lower electronic states, 2 runs (180 to 183 atoms): 304 to 559 s each on 16 vCPUs (Intel Xeon).", "rev-vdW-DF2 single point on a slab in our DFT code, with a search for lower electronic states (180 atoms): 213 s on 16 vCPUs (Intel Xeon).", "rev-vdW-DF2 force constants of an adsorbate by finite differences in our DFT code (183 atoms): 1,010 s on 16 vCPUs (AMD EPYC)."]}